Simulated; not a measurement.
{"formula": "Ba3Ca7Ga4", "space_group": "C2/m", "property": "relaxed structure and formation energy", "method": {"name": "r²SCAN", "program": "dft", "known_error": "On alloys and other crystals with few anions or none in our tests, it missed measured formation enthalpies by 0.05 eV per atom and volumes by 1.5% on average. Its competing phases and elements may have used any of our builds. Put on one zero, their energies agreed within 0.13 meV per atom in nine of ten, but about one magnetic run in fifty ended in another state."}, "notes": ["A learned potential took the relaxation's first steps, and DFT finished it. No distortion of lower symmetry was looked for, except any that an order of spins or orbitals brings, so the crystal may be unstable against one.", "The hull is built from a list of measured and predicted phases of these elements, in the same method. Most of those were relaxed by a learned potential and then loosely by DFT, which in a few left the potential's cell as it was.", "The states at the Fermi level are averaged over about 0.1 eV.", "A label such as Ba1 counts that element's sites, in the structure's order.", "The formation energy is relative to bcc Ba, fcc Ca and α-Ga.", "Our list of phases has no other structure of this formula, so none was compared."], "caution": "Some of these results are doubtful; see the notes after them.", "values": {"formation_energy_eV_per_atom": -0.284, "energy_above_hull_meV_per_atom": 58, "cohesive_energy_eV_per_atom": 2.57, "band_gap_eV": 0.0, "states_at_fermi_level_per_eV_per_atom": 0.57, "unenhanced_sommerfeld_coefficient_mJ_per_K2_per_mol_of_atoms": 1.35, "density_g_per_cm3": 3.23, "volume_Å3_per_atom": 35.65, "magnetic_order": "antiferromagnetic", "kind_of_order_is_decided_in_this_method": true, "net_moment_μB_per_formula_unit": 0.0, "dimensions_of_bonding": 3, "is_polar": false, "nearest_neighbours_Å": {"Ca–Ga": 3.13, "Ba–Ga": 3.62}, "neighbours": {"Ba1": "6 Ga (2 at 3.70 and 4 at 3.98 Å) and 10 Ca (2 at 4.10, 4 at 4.20 and 4 at 4.36 Å)", "Ba2": "4 Ga (2 at 3.62 and 2 at 3.87 Å) and 10 Ca at 3.66 to 4.29 Å", "Ca1": "2 Ga at 3.25 Å (180° apart), 6 Ca (4 at 3.90 and 2 at 3.97 Å) and 4 Ba at 4.01 Å [distorted cuboctahedron]", "Ca2 and Ca4": "3 Ga at 3.13 to 3.18 Å, 5 Ca at 3.44 to 3.97 Å and 4 Ba at 3.71 to 4.29 Å", "Ca3": "4 Ga (1 at 3.15, 1 at 3.18 and 2 at 3.34 Å), 3 Ca (1 at 3.44 and 2 at 3.84 Å) and 5 Ba (2 at 3.66, 1 at 4.01 and 2 at 4.36 Å)", "Ga1": "6 Ca at 3.15 to 3.34 Å and 3 Ba (1 at 3.70 and 2 at 3.87 Å)", "Ga2": "5 Ca at 3.13 to 3.18 Å and 4 Ba (2 at 3.62 and 2 at 3.98 Å)"}, "energy_above_that_mixture_meV_per_atom": 58}, "structure": {"cell": {"a": 19.198, "b": 5.29, "c": 12.233, "beta": 126.53}, "sites": [["Ba", "2a", 0, 0, 0], ["Ba", "4i", 0.3057, 0, 0.2915], ["Ca", "2c", 0, 0, 0.5], ["Ca", "4i", 0.1705, 0, 0.4161], ["Ca", "4i", 0.3067, 0, 0.9646], ["Ca", "4i", 0.4919, 0, 0.7261], ["Ga", "4i", 0.1066, 0, 0.8288], ["Ga", "4i", 0.3296, 0, 0.7275]], "relaxed_in": "r²SCAN", "before_relaxation": {"source": "a calculated one from the Alexandria database", "space_group": "C2/m", "cell": {"a": 19.278, "b": 5.271, "c": 12.138, "beta": 125.31}, "sites": [["Ba", "2a", 0, 0, 0], ["Ba", "4i", 0.3071, 0, 0.2935], ["Ca", "2c", 0, 0, 0.5], ["Ca", "4i", 0.1697, 0, 0.4186], ["Ca", "4i", 0.3086, 0, 0.9661], ["Ca", "4i", 0.4926, 0, 0.7242], ["Ga", "4i", 0.1084, 0, 0.829], ["Ga", "4i", 0.3305, 0, 0.7267]]}}, "notes_on_the_results": {"notes": ["DFT often gives a metal weak moments that the real one lacks, so this one's may not be real."]}, "run_times": {"relaxation_and_ground_state": ["The learned potential PET-MAD, first guess at the structure, which DFT may not use (14 atoms): 11 s on 4 vCPUs (AMD EPYC).", "r²SCAN single point (14 atoms, 24 k-points, spin-polarised): 37 s on 4 vCPUs (AMD EPYC).", "r²SCAN single point, 15 runs (light settings): from 7 s (14 atoms, 81 k-points) to 3.1 min (56 atoms, 36 k-points, spin-polarised) on 16 vCPUs (AMD EPYC), summing to 12 min.", "r²SCAN relaxation, 5 runs (spin-polarised): from 59 s (14 atoms, 200 k-points, 2 steps) to 2.1 min (28 atoms, 40 k-points, 6 steps) on 16 vCPUs (AMD EPYC), summing to 6.4 min.", "r²SCAN single point with band energies (28 atoms, 96 k-points, bands at 98 k-points, spin-polarised): 5.0 min on 16 vCPUs (AMD EPYC).", "Together these used 6.2 vCPU-hours."]}}